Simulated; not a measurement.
{"formula": "Ba3Al(BO3)3", "space_group": "R-3", "property": "point defect", "of": {"defect": "K on Ba's site"}, "method": {"name": "HSE06 supercell at one k-point, with the atoms held where r²SCAN left them after a search in PBEsol, and corrected for its size", "program": "VASP 6.6.1, with our DFT code for the band gap and the permittivities, and pydefect 0.10.1 for the correction", "known_error": "Only two deep acceptors' levels were checked, which were 0.06 and 0.13 eV deeper than measured; it binds localised holes less deeply than our study in r²SCAN, by up to 2 eV in the widest gaps."}, "notes": ["Charges from +1 to −1 were calculated, in a supercell of 128 atoms whose images lie 12.6 Å apart. There, at one mean-value k-point, away from Γ, VASP relaxed eight defect structures with PBEsol, and then, with r²SCAN, the best at each charge that the defect held. A relaxation stops, often at its first step in the second functional, once it is predicted to gain under 4 meV more in the first or 8 meV in the second, and that gain is counted. One that runs out of steps may have up to 50 meV left. The size correction (after Kumagai and Oba) uses a static permittivity of 10.1 to 10.5 by axis.", "Only the nearest neighbours are listed, so longer bonds may be left out.", "The remaining notes are on the crystal's structure and ground state.", "The gap in r²SCAN is typically 20 to 30% too narrow, by our tests."], "caution": "Some of these results are doubtful; see the notes after them.", "structure": {"cell": {"a": 12.593, "c": 9.005}, "sites": [["Ba", "18f", 0.0377, 0.4717, 0.3012], ["Al", "3a", 0, 0, 0], ["Al", "3b", 0, 0, 0.5], ["B", "18f", 0.051, 0.173, 0.2333], ["O", "18f", 0.0153, 0.2562, 0.1935], ["O", "18f", 0.0268, 0.8914, 0.1315], ["O", "18f", 0.044, 0.1422, 0.3821]], "relaxed_in": "r²SCAN", "starting_structure": "a guess, made by putting other elements into another crystal's structure, and relaxing or resizing it with learned potentials"}, "values": {"host_band_gap_eV": 6.34, "stable_charges": [0, -1], "further_charges_may_be_stable": true, "transition_levels": [{"charges": "0/-1", "above_valence_band_eV": 0.62, "below_conduction_band_eV": 5.72}]}, "ground_state": {"method": "r²SCAN", "program": "our DFT code", "energy_above_hull_meV_per_atom": 2, "magnetic_order": "none"}, "notes_on_the_results": {"notes": ["VASP then ran HSE06 on two of the defect's structures and on the perfect cell, with the atoms held. Those are the states that were stable in r²SCAN or might become so, and the hybrid hasn't tested any other charge. The valence-band top is the perfect cell's highest level, moved by r²SCAN's step from its k-point to the true top, and the gap of 6.3 eV is HSE06's by our DFT code.", "As the Fermi level rises through the gap, the defect's charge goes from 0 to −1. (0/−1) lies 0.62 eV above the valence-band top and 5.72 eV below the conduction-band bottom. No positive state was found to be stable in the gap (but no starting structure put a second hole into the first one's distortion).", "Counting from the valence-band top, the study from r²SCAN's energies, in the same gap, has (0/−1) at 1.35 eV. That study's energy at a charge of 0 isn't plain r²SCAN's, whose self-interaction tends to spread a carrier. The trapped hole's energy is taken from its orbital, as calculated in the same structure without that carrier.", "At a charge of −1, it has 9 O at 2.76 to 2.99 Å and 3 B at 3.01 to 3.15 Å, where Ba had 9 O at 2.72 to 2.96 Å and 3 B at 3.00 to 3.18 Å. At a charge of 0, with one unpaired electron and 83% of the atoms' spin on two O, it has 9 O at 2.78 to 2.92 Å and 3 B at 2.98 to 3.14 Å, where Ba had 9 O at 2.72 to 2.96 Å and 3 B at 3.00 to 3.18 Å.", "With self-interaction taken out, the study in r²SCAN traps a hole 1.35 eV from the valence-band top, at a charge of 0. Methods can differ by half an eV or more on such a carrier, even on one structure.", "HSE06 often makes so wide a gap too narrow, by a few tenths of an eV or, in the widest, by over 2 eV, so levels may lie further from one edge or both than is given, and one just inside the true gap may be missed."]}, "run_times": {"this_property": ["Our DFT code, r²SCAN single point (32 atoms, 3×3×3 k-mesh): 16 s on 4 vCPUs (AMD EPYC).", "Our DFT code, HSE06 single point with band energies (32 atoms, 3×3×3 k-mesh, bands at 1 k-point): 84 s on 16 vCPUs (AMD EPYC).", "Our DFT code, r²SCAN single point with band energies (32 atoms, 54 k-points, bands at 4 k-points): 10 s on 16 vCPUs (AMD EPYC).", "Our DFT code, r²SCAN DFPT Γ-point phonons, permittivity and Born charges with their ground state (32 atoms, 3×3×3 k-mesh, further k-points of its own for the field's response): 43 s on 16 vCPUs (AMD EPYC).", "pydefect, finite-size charge corrections, 18 runs: 2 to 3 s each on 4 vCPUs, summing to 43 s.", "Its runs, timed or not, include those on the perfect crystal, and the semilocal search for the defect's structures."]}}